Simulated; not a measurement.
{"formula": "Cr5O12", "space_group": "Pbcn", "property": "refractive index and optical absorption", "method": {"name": "r²SCAN+U by independent particles, moved to HSE06's gap, without excitons, local fields, phonons or spin–orbit coupling", "program": "dft", "known_error": "We have no test on magnets, and in our tests on 54 other crystals with direct gaps over 1.2 eV, it missed the refractive index measured below the gap by 3% on average."}, "notes": ["In a magnet one shift for all transitions is crude, and those within an ion's own shell, which colour many such crystals, are missing.", "The onsets share the error of HSE06's gap. In our tests on 44 magnetic insulators of 3d metals, HSE06 missed the measured gap, mostly an edge of absorption, by 0.7 eV on average, and was usually too wide.", "The remaining notes are on the crystal's structure and ground state.", "In our tests on oxides, the gap in r²SCAN with a U missed measured ones by 0.5 eV on average, and was about as often too wide as too narrow.", "r²SCAN+U can choose the wrong magnetic order, or give one to a crystal that really has none."], "structure": {"cell": {"a": 12.022, "b": 8.213, "c": 8.19}, "sites": [["Cr", "4c", 0, 0.1054, 0.25], ["Cr", "8d", 0.0869, 0.2521, 0.6101], ["Cr", "8d", 0.172, 0.3892, 0.9743], ["O", "8d", 0.0707, 0.2241, 0.3758], ["O", "8d", 0.0794, 0.2753, 0.8544], ["O", "8d", 0.0798, 0.0138, 0.6421], ["O", "8d", 0.0998, 0.4863, 0.5916], ["O", "8d", 0.2465, 0.4926, 0.8598], ["O", "8d", 0.2477, 0.2294, 0.589]], "relaxed_in": "r²SCAN+U (U = 1 eV on Cr)", "starting_structure": "a calculated one from the Materials Project"}, "values": {"refractive_index_at_long_wavelengths": 2.35, "electronic_permittivity": 5.54, "refractive_index_at_589_nm": 2.51, "refractive_index_at_589_nm_by_polarisation": {"along a": 2.47, "along b": 2.55, "along c": 2.5}, "birefringence_at_long_wavelengths": 0.058, "birefringence_at_589_nm": 0.079, "abbe_number": 10, "onset_of_direct_absorption_at_1_per_μm_eV": 3.16, "onset_above_band_gap_eV": 0.05, "onset_of_direct_absorption_at_10_per_μm_eV": 3.32, "direct_absorption_at_589_nm_per_μm": 0, "efficiency_of_an_ideal_solar_cell_0.5_μm_thick_by_direct_absorption_percent": 3.1}, "ground_state": {"method": "r²SCAN+U", "program": "dft", "energy_above_hull_meV_per_atom": 15, "magnetic_order": "antiferromagnetic"}, "notes_on_the_results": {"notes": ["Every transition is moved up by 1.21 eV, which makes the least direct gap 3.10 eV, as in HSE06. That is also its band gap.", "The transition across r²SCAN+U's least direct gap, at Γ, is forbidden or nearly so: its Kane energy 2|p|²/m is under 0.01 eV. The first transition at that point whose mean Kane energy is 1 eV or more lies 1.60 eV higher.", "The polarisations' onsets lie close together: their spread, from where one reaches 1 per μm to where all do, is 0.03 eV.", "Up to 10 eV, the mean ε₂, smoothed, has peaks of 4.2 at 3.6 eV, 7.0 at 5.0 eV and 5.7 at 6.7 eV.", "Sunlight (AM1.5G) offers 1.3 mA/cm² above the band gap of 3.10 eV, of which a film 500 nm thick on a mirror, with no reflection at its front, absorbs 1.2. With only the radiative loss of a perfect absorber with that gap, a film's efficiency would be 3.1%.", "The remaining notes are on the crystal's structure and ground state.", "The crystal lies 15 meV per atom above another structure of this formula, one from the Materials Project in space group Pbcn too but with its atoms arranged differently."]}, "run_times": {"this_property": ["HSE06 single point with band energies (68 atoms, 4 k-points, bands at 4 k-points, spin-polarised): 74 s on 32 vCPUs (AMD EPYC).", "r²SCAN+U single point with independent-particle optics (68 atoms, 75 k-points, 282 empty bands, spin-polarised): 50 min on 32 vCPUs (AMD EPYC).", "r²SCAN+U single point with independent-particle optics (68 atoms, 75 k-points, 1 k-point for the optics, 192 empty bands, spin-polarised): 11 min on 16 vCPUs (AMD EPYC).", "Together these used 30 vCPU-hours."]}}